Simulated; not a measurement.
{"formula": "PbB4O7", "space_group": "Pmn2_1", "property": "point defect", "of": {"defect": "Ge on B's site", "site": ["B", "4b", 0.1221, 0.6741, 0.4926]}, "method": {"name": "HSE06 supercell at one k-point, with the atoms held where r²SCAN left them after a search in PBEsol, and corrected for its size", "program": "VASP 6.6.1, with our DFT code for the band gap and the permittivities, and pydefect 0.10.1 for the correction"}, "notes": ["Only the nearest neighbours are listed, so longer bonds may be left out.", "In such a compound of Pb, HSE06's gap may be too wide as well as too narrow, and the levels' depths err with it.", "The remaining notes are on the crystal's structure and ground state.", "The gap in r²SCAN is typically 20 to 30% too narrow, by our tests.", "With spin–orbit coupling a gap in r²SCAN is usually too narrow, so it needn't be nearer the real one than the gap without."], "caution": "Some of these results are doubtful; see the notes after them.", "values": {"host_band_gap_eV": 5.63, "stable_charges": [1, -1, -3], "transition_levels": [{"charges": "+1/-1", "above_valence_band_eV": 4.04, "below_conduction_band_eV": 1.59}, {"charges": "-1/-3", "above_valence_band_eV": 5.51, "below_conduction_band_eV": 0.12}]}, "structure": {"cell": {"a": 10.858, "b": 4.46, "c": 4.249}, "sites": [["Pb", "2a", 0, 0.1962, 0], ["B", "4b", 0.1221, 0.6741, 0.4926], ["B", "4b", 0.2485, 0.8233, 0.9653], ["O", "2a", 0, 0.7641, 0.3852], ["O", "4b", 0.1367, 0.7304, 0.8245], ["O", "4b", 0.1446, 0.3609, 0.419], ["O", "4b", 0.2194, 0.872, 0.3197]], "relaxed_in": "r²SCAN", "starting_structure": "a measured one from the Crystallography Open Database"}, "ground_state": {"method": "r²SCAN", "program": "our DFT code", "energy_above_hull_meV_per_atom": 0, "magnetic_order": "none"}, "notes_on_the_results": {"notes": ["Charges from +1 to −3 were calculated, in a supercell of 120 atoms whose images lie 9.6 Å apart. There, at one mean-value k-point, away from Γ, VASP relaxed 18 defect structures with PBEsol, and then, with r²SCAN, the best at each charge that the defect held. A relaxation stops, often at its first step in the second functional, once it is predicted to gain under 4 meV more in the first or 8 meV in the second, and that gain is counted. One that runs out of steps may have up to 50 meV left. The size correction (after Kumagai and Oba) uses a static permittivity of 12 to 22 by axis. Of two sites it is on the one that is lowest at a charge of +1, by 0.15 eV in PBEsol. Its other charges were started only there, and on another site its levels may differ.", "VASP then ran HSE06 on five of the defect's structures and on the perfect cell, with the atoms held. Those are the states that were stable in r²SCAN or might become so, and the hybrid hasn't tested any other charge. The valence-band top is the perfect cell's highest level, moved by r²SCAN's step from its k-point to the true top, and the gap of 5.6 eV is HSE06's by our DFT code. These values leave out spin–orbit coupling, which narrows the ground state's gap by 0.58 eV.", "As the Fermi level rises through the gap, the defect's charge goes from +1 to −1, then −3. (+1/−1) lies 4.04 eV above the valence-band top and 1.59 eV below the conduction-band bottom. It takes more than one electron at once (negative U), and there the charge 0 lies 0.70 eV higher. (−1/−3) lies 5.51 eV above the valence-band top and 0.12 eV below the conduction-band bottom. It takes more than one electron at once (negative U), and there the charge −2 lies 0.10 eV higher.", "Counting from the valence-band top, the study from r²SCAN's energies, in the same gap, has (+1/−1) at 4.07 eV; (−1/−3) at 5.57 eV.", "At a charge of +1, it has 4 O at 1.72 to 1.78 Å, where B had 4 O at 1.44 to 1.56 Å. At a charge of −1, it has 3 O at 1.79 to 1.84 Å, where B had 4 O at 1.44 to 1.56 Å (of which 1 O is now 2.82 Å away), and lies 1.0 Å off the site. At a charge of −3, it has 2 O at 1.79 to 1.94 Å, where B had 4 O at 1.44 to 1.56 Å (of which 2 O are now 2.43 to 2.99 Å away), and lies 1.4 Å off the site, and one O atom has moved 0.9 Å off its site.", "That near the conduction-band bottom, and at so high a charge, (−1/−3) may not lie in the gap at all, given the error of the correction for the cell's size."], "on_the_method": {"known_error": "Twenty donors' levels were 0.13 eV from measured ones on average, but the eight deeper than 0.1 eV were 0.3 off and the worst 1.2."}}, "run_times": {"this_property": ["Our DFT code, r²SCAN single point (24 atoms, 60 k-points): 11 s on 4 vCPUs (AMD EPYC).", "Our DFT code, HSE06 single point with band energies (24 atoms, 36 k-points, bands at 3 k-points): 42 s on 16 vCPUs (AMD EPYC).", "Our DFT code, r²SCAN single point with band energies (24 atoms, 147 k-points, bands at 4 k-points): 23 s on 4 vCPUs (Intel Xeon).", "Our DFT code, r²SCAN DFPT Γ-point phonons, permittivity and Born charges with their ground state (24 atoms, 60 k-points, further k-points of its own for the field's response): 50 s on 16 vCPUs (AMD EPYC).", "pydefect, finite-size charge corrections, 23 runs: 1 to 3 s each on 4 vCPUs (AMD EPYC), summing to 41 s.", "Its runs, timed or not, include those on the perfect crystal, and the semilocal search for the defect's structures."]}}